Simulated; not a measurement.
{"formula": "Hf5SnSb2", "space_group": "I4/mcm", "property": "Mössbauer parameters", "of": {"nucleus": "119Sn"}, "method": {"name": "r²SCAN", "program": "dft", "known_error": "In our tests its isomer shifts missed 27 measured ones by 0.12 mm/s on average, and its splittings were typically a quarter off, and too large for tin(II)."}, "notes": ["The parameters are for atoms at rest. Velocities are for the γ ray of 23.87 keV. The splitting has the sign of eQVzz, for the excited level's tabulated quadrupole moment Q of −132 mb (Stone, IAEA, INDC(NDS)-0833, 2021).", "The isomer shift is against CaSnO₃ or SnO₂, from the density at the nucleus by a straight line that is fitted to the measured shifts of 27 sites. How well it ranks similar crystals hasn't been tested.", "Spin–orbit coupling is left out, which can move the gradients at and beside Hf, Sn and Sb. In our tests it moved some heavy elements' by next to nothing, and Bi's in Bi₂Se₃ by over half."], "values": {"sites": {"Sn": {"isomer_shift_mm_per_s": 1.58, "quadrupole_splitting_mm_per_s": -1.05, "Vzz_1e21_V_per_m2": 12.7, "asymmetry": 0, "Vzz_axis": "along c (towards a neighbouring Sn)"}}}, "structure": {"cell": {"a": 11.021, "c": 5.667}, "sites": [["Hf", "4b", 0, 0.5, 0.25], ["Hf", "16k", 0.0754, 0.2242, 0], ["Sn", "4a", 0, 0, 0.25], ["Sb", "8h", 0.1653, 0.6653, 0]], "relaxed_in": "r²SCAN", "starting_structure": "a guess, made by putting other elements into another crystal's structure, and relaxing or resizing it with learned potentials"}, "ground_state": {"method": "r²SCAN", "program": "dft", "energy_above_hull_meV_per_atom": 6, "magnetic_order": "none"}, "notes_on_the_results": {"notes": ["By Löwdin's projections, Sn's valence shell holds 1.23 s and 3.09 p electrons, of which the p orbital along the axis of Vzz holds 0.87 electrons, and the two across it 1.11 each on average. These counts move charge from anions to cations, so they compare only between sites with like neighbours, and to about 0.03 electron. In our tests such counts followed large changes of a gradient, but not always those of about 10%. In a few test crystals an s electron was worth about +3.6 mm/s of shift, and a p electron −0.4."]}, "run_times": {"this_property": ["r²SCAN single point with electric field gradients, 2 runs (16 atoms): 26 s (320 k-points) and 39 s (648 k-points) on 16 vCPUs (Intel Xeon).", "r²SCAN single point (16 atoms, 320 k-points): 23 s on 16 vCPUs (Intel Xeon).", "Together these used 23 vCPU-minutes."]}}